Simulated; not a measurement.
{"formula": "OsSi", "space_group": "P2_13", "property": "relaxed structure and ground state", "method": {"name": "SCAN", "program": "VASP 6.6.1", "in_general": "The crystal is relaxed with density functional theory in VASP, a plane-wave PAW code, using SCAN, a meta-GGA functional, with spin. DFT starts from a learned potential's guess (PET-MAD or PET-OMat) where that lies near the starting structure, and from the starting structure too where the guess goes far. A few collinear magnetic orders are tried wherever a moment survives, and the relaxation keeps the starting symmetry unless such an order lowers it. All this is at 0 K, for perfectly ordered crystals, without zero-point energy, spin–orbit coupling, a Hubbard U or long-range dispersion forces. VASP gives the energies, forces and stresses, and our own optimiser moves the atoms and the cell, with the stress corrected for the finite cutoff."}, "structure": {"cell": {"a": 4.721}, "sites": [["Os", "4a", 0.1229, 0.1229, 0.1229], ["Si", "4a", 0.4132, 0.4132, 0.4132]], "relaxed_in": "SCAN", "starting_structure": "a measured one from the Crystallography Open Database", "before_relaxation": {"space_group": "P2_13", "cell": {"a": 4.729}, "sites": [["Os", "4a", 0.11, 0.11, 0.11], ["Si", "4a", 0.41, 0.41, 0.41]]}}, "values": {"volume_Å3_per_atom": 13.16, "density_g_per_cm3": 13.78, "formation_energy_eV_per_atom": -0.364, "band_gap_eV": 0.59, "least_direct_gap_eV": 0.65, "magnetic_order": "none"}, "measured": ["Measured at an unlisted temperature: a = 4.729 Å (Korst et al., Journal of Physical Chemistry 61, 1541, 1957; COD 1527671). The relaxed volume is 0.5% smaller. In the measured cell, the relaxed fractional coordinates put every atom within 0.11 Å of its measured place."], "notes_on_the_results": {"notes": ["Relaxed OsSi: space group P2_13, 8 atoms in the primitive cell, 13.16 Å³ per atom, 13.78 g/cm³", "Neighbours: Os has 7 Si (1 at 2.37, 3 at 2.41 and 3 at 2.72 Å) and 6 Os at 2.89 Å. Si has 7 Os (1 at 2.37, 3 at 2.41 and 3 at 2.72 Å). The shortest Si–Si distance is 2.94 Å.", "Formation energy: −0.364 eV per atom, from hcp Os (space group P6_3/mmc) and Si (space group Fd-3m).", "Magnetism: no moments survive from a start with parallel spins.", "Band gap (SCAN): 0.59 eV, indirect, from a point near k = (0.29, 0, 0) to a point near k = (0.42, 0.03, 0). At their nearest, the two edges' k-points lie 0.18 Å⁻¹ apart. The least direct gap is 0.65 eV, at a point near k = (0.36, 0.04, 0). Here k is in the reciprocal axes of the conventional cell."]}, "run_times": {"this_calculation": ["VASP, SCAN single point, 3 runs (8 atoms): from 49 s (256 k-points) to 59 s (250 k-points) on 4 vCPUs (AMD EPYC), summing to 2.6 min.", "The learned potential PET-OMat, finite-difference Hessian to precondition DFT's relaxation (8 atoms): 10 s on 4 vCPUs (AMD EPYC).", "VASP, SCAN relaxation (8 atoms, 5×5×5 k-mesh, 3 steps): 93 s on 4 vCPUs (AMD EPYC).", "VASP, SCAN single point with band energies (8 atoms, 250 k-points, bands at 115 k-points): 4.1 min on 4 vCPUs (AMD EPYC).", "Together these used 34 vCPU-minutes."]}}